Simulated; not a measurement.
{"formula": "AuRhS2", "space_group": "R-3m", "property": "band gap under pressure", "method": {"name": "r²SCAN, from cells of slightly less and more volume with the shape and atoms relaxed, at 0 K", "program": "dft", "known_error": "In our tests of r²SCAN on nine mostly stiff crystals without moments, the gap's dE/d ln V was on average 1.0 eV from the measured one and its dE/dP 7 meV per GPa, though a soft crystal's error per GPa can be many times that."}, "notes": ["The slopes leave out spin–orbit coupling, which can change them."], "caution": "Some of these results are doubtful; see the notes after them.", "structure": {"cell": {"a": 3.548, "c": 20.897}, "sites": [["Au", "3a", 0, 0, 0], ["Rh", "3b", 0, 0, 0.5], ["S", "6c", 0, 0, 0.1099]], "relaxed_in": "r²SCAN", "starting_structure": "a calculated one from the Open Quantum Materials Database"}, "values": {"gap_slope_with_pressure_meV_per_GPa": -3.2, "gap_slope_with_log_volume_eV": 0.34, "least_direct_gap_slope_with_log_volume_eV": 0.28, "hydrostatic_bulk_modulus_GPa": 107}, "ground_state": {"method": "r²SCAN", "program": "dft", "energy_above_hull_meV_per_atom": 0, "band_gap_eV": 0.92, "band_gap_with_spin_orbit_eV": 0.89, "magnetic_order": "none"}, "notes_on_the_results": {"notes": ["With 2% less and more volume (steps of 0.02 in ln V), and the shape and atoms relaxed, the pressure changes by +2.23 and −2.05 GPa, which is a bulk modulus of 107 GPa. Each 1% of volume changes a by 0.47% and c by 0.07%.", "The r²SCAN gap changes by −8 meV when squeezed and by +6 meV when stretched, so dE/d ln V is 0.34 eV and dE/dP is −3.2 meV per GPa.", "The least direct gap changes by −6 meV when squeezed and by +5 meV when stretched, so its dE/d ln V is 0.28 eV and its dE/dP is −2.6 meV per GPa.", "A slope of under 1 eV in the volume is within the method's error, so even its sign is unsure.", "The remaining notes are on the crystal's structure and ground state.", "The crystal's relaxation began in space group P2_1/m with 8 atoms in the primitive cell, and ended within 0.03 Å of the higher symmetry of space group R-3m.", "At its size, the gap in r²SCAN is typically 20 to 40% too narrow, by our tests, and can be under half the real one."]}, "run_times": {"this_property": ["r²SCAN relaxation in a fixed cell, 5 runs (4 atoms, 578 k-points): from 9 s (1 step) to 13 s (3 steps) on 4 vCPUs (AMD EPYC), summing to 53 s.", "r²SCAN single point with band energies, 3 runs (4 atoms, 196 k-points, bands at 40 k-points): 6 s each on 4 vCPUs (AMD EPYC), summing to 18 s.", "Together these used 4.7 vCPU-minutes."]}}